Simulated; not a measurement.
{"material": "amorphous Si₇₁Al₂₉ oxynitride with 71% N", "nominal_atomic_percent": {"Al": 12.24, "N": 41.03, "O": 16.76, "Si": 29.97}, "how_its_cells_were_made": "The learned potential PET-MAD-S 1.6 cooled 6 melts of about 100 atoms (starting temperature 3700 to 4300 K) at 81 to 94 K/ps, with its pressure corrected to DFT's, to 45% of their starting temperature, and then to 300 K in a few ps. VASP, in r²SCAN+rVV10 without spin, then relaxed each glass's atoms and volume at 0 K. Springs kept the hot anions from pairing. So fast a quench leaves more disorder than a real glass has, and the composition may really crystallise or unmix.", "cell": "Number 2 of 6. One cell's values scatter about the glass's.", "atoms_in_the_cell": {"Al": 12, "N": 42, "O": 17, "Si": 31}, "structure": {"method": "A learned potential's quench, last relaxed in r²SCAN+rVV10 by our DFT code.", "cubic_cell_side_angstrom": 10.459, "positions_angstrom": {"Al": [[4.04, 1.61, 5.36], [7.14, 8.94, 6.88], [6.89, 9.62, 10.06], [4.42, 2.8, 0.48], [0.63, 3.55, 3.09], [6.43, 5.42, 7.14], [3.72, 4.25, 3.37], [0.23, 7.95, 4.19], [7.11, 3.41, 9.74], [2.29, 9.65, 7.29], [3.29, 6.95, 0.45], [9.52, 9.53, 0.4]], "N": [[5.38, 5.04, 3.07], [5.69, 8.63, 5.71], [6.5, 7.5, 3.29], [4.67, 6.12, 5.41], [4.85, 9.95, 3.04], [9.22, 5.6, 10.04], [8.51, 7.6, 7.12], [8.1, 0.09, 6.7], [7.51, 2.54, 8.14], [7.52, 5.74, 1.37], [2.9, 0.28, 5.98], [4.91, 6.12, 0.33], [7.3, 5.68, 5.5], [1.97, 5.74, 0.81], [1.97, 5.12, 3.49], [2.23, 5.33, 6.44], [8.2, 0.29, 0.11], [0.35, 9.38, 7.1], [3.69, 2.97, 2.09], [6.71, 5.27, 9.03], [0.56, 6.8, 8.16], [9.18, 4.87, 7.34], [6.14, 10.1, 8.31], [7.1, 10.23, 3.89], [4.88, 1.81, 9.44], [0.64, 3.55, 4.91], [1.55, 9.29, 3.74], [3.12, 6.18, 9.0], [2.97, 10.1, 9.02], [0.23, 0.81, 5.2], [10.15, 4.76, 2.19], [3.08, 8.39, 1.48], [5.19, 9.84, 0.25], [4.77, 4.37, 7.58], [0.94, 4.2, 9.06], [0.83, 9.75, 0.8], [0.51, 7.43, 2.42], [7.23, 7.87, 0.13], [8.43, 3.07, 0.6], [2.99, 7.96, 6.9], [10.35, 6.37, 5.18], [9.33, 9.09, 4.63]], "O": [[2.71, 2.54, 7.67], [3.75, 3.53, 5.1], [6.59, 1.58, 1.91], [10.42, 2.45, 7.42], [5.39, 1.82, 4.3], [5.21, 1.76, 6.91], [2.66, 1.33, 3.82], [8.61, 8.75, 2.07], [9.48, 8.61, 9.4], [5.4, 6.94, 7.78], [9.06, 0.86, 2.55], [3.0, 0.61, 1.15], [1.03, 2.22, 2.07], [3.35, 3.7, 9.87], [1.17, 1.5, 9.63], [5.89, 3.76, 0.59], [8.72, 2.67, 5.73]], "Si": [[8.88, 6.2, 6.1], [2.17, 6.64, 7.59], [6.87, 1.03, 7.48], [1.28, 2.64, 8.48], [4.9, 5.82, 9.06], [4.33, 2.69, 8.07], [3.81, 4.79, 6.14], [8.76, 3.22, 7.25], [5.95, 8.98, 4.05], [10.2, 5.37, 8.66], [8.63, 9.93, 3.36], [5.83, 5.18, 1.45], [1.81, 0.18, 4.7], [4.55, 7.58, 6.38], [4.18, 9.64, 1.54], [5.98, 0.85, 3.22], [1.51, 8.77, 2.1], [8.98, 4.62, 1.03], [4.65, 0.08, 9.26], [2.55, 1.81, 2.27], [2.26, 4.88, 9.9], [10.33, 2.33, 5.64], [6.07, 6.05, 4.29], [9.66, 10.09, 5.99], [9.97, 8.17, 7.96], [7.66, 6.32, 10.05], [1.02, 5.87, 2.18], [8.14, 1.49, 1.27], [1.89, 0.16, 10.26], [7.45, 7.53, 1.82], [1.14, 5.17, 5.09]]}}, "density": {"method": "The volume that VASP's r²SCAN+rVV10 gave after the learned potential's quench.", "known_error": "It was 4% from the measured density (root mean square) in 45 oxide glasses and dense films.", "g_per_cm3": 2.98}, "thermal_conductivity": {"method": "Calculated by the harmonic theory of Allen and Feldman, in r²SCAN+rVV10 without spin, by our plane-wave PAW DFT code. That relaxed the cell's atoms again at its volume, to 0.003 eV/Å, and found its force constants by perturbation theory, at 500 eV and Γ. They were interpolated to 4×4×4 wavevectors, with the long-ranged forces of the Born charges. A mode's diffusivity sums its couplings to the others by the heat flux, and we gave that sum's delta function a Gaussian's standard deviation of 1.7 meV, which is four spacings of the lower half of the modes. The modes have Bose–Einstein statistics, and the structure is frozen at every temperature. Anharmonicity, the long free paths of sound waves, any electrons' heat and a film's interfaces are left out.", "known_error": "It usually reads low, and it failed its check on films. For about 55 bulk oxide glasses at room temperature, it gave a median 0.8 of the measured value, and 0.65 to 1.1 for eight in ten. About a quarter of those were measured as diffusivities, which we multiplied by our own heat capacities. For 19 oxide and nitride films the median was 0.8 too, but that range was 0.5 to 1.6, and it predicted the changes between one laboratory's films no better than assuming none. In–Zn and In–Ga–Zn oxides read 0.45 to 0.75, and no oxide of Hf or Zr could be checked. Other temperatures are nearly unchecked, and the cold values can be much lower still, as Si₃N₄'s was at 100 K.", "cautions": ["Some of these results are doubtful; see the notes after them."], "at_300_k_w_per_m_k": 1.34, "along_x_y_and_z_at_300_k_w_per_m_k": [1.29, 1.33, 1.4], "by_temperature_w_per_m_k": {"100 K": 0.495, "150 K": 0.799, "200 K": 1.03, "250 K": 1.21, "300 K": 1.34, "400 K": 1.52, "500 K": 1.63, "600 K": 1.69}, "notes_on_the_results": {"cautions": ["In this cell, halving or doubling the Gaussian changes the value at 100 K by 17%."]}}, "dielectric_response": {"method": "Perturbation theory in r²SCAN+rVV10 by our DFT code, on a shifted 2×2×2 mesh, with the ions' part from the harmonic modes at Γ. One soft mode can dominate that part in a cell.", "known_error": "These weren't themselves checked against measurements. In 356 oxide cells both constants were a median 2% above those of a method in VASP, whose static constant erred by about 25% against measured oxides. That one was 1.6 to 1.8 times too high for five of nine films with much La or Zr, and only 0.4 to 0.6 of the four highest measured constants, those of Nb₂O₅, SrTa₂O₆, LaLuO₃ and a bismuth borate.", "electronic_dielectric_constant": 3.68, "static_dielectric_constant": 8.31, "mean_born_charges_e": {"Al": 2.78, "N": -2.37, "O": -2.01, "Si": 3.23}}, "run_times": ["r²SCAN+rVV10 relaxation, perturbation theory with a field and Allen–Feldman sums in our DFT code (102 atoms): 357 s on 16 vCPUs (AMD EPYC)."]}